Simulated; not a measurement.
{"formula": "YScO2Se", "space_group": "P2_1/m", "property": "point defect", "of": {"defect": "O vacancy", "site": ["O", "2e", 0.9691, 0.25, 0.1038]}, "method": {"name": "DD-RSH-CAM supercell at one k-point, with the atoms held where r²SCAN left them after a search in PBEsol, and corrected for its size", "program": "VASP 6.6.1, with our DFT code for the band gap and the permittivities, and pydefect 0.10.1 for the correction", "known_error": "Seven anion vacancies' levels were 0.2 eV from measured ones on average."}, "notes": ["In our tests on nine oxides of Zn, Cd or main-group metals, DD-RSH-CAM's gap was always wider than the measured one, by 0.7 eV on average. So this gap may be too wide, and levels may lie nearer one edge or both than is given.", "The remaining notes are on the crystal's structure and ground state.", "The gap in r²SCAN is typically 20 to 30% too narrow, by our tests."], "caution": "Some of these results are doubtful; see the notes after them.", "structure": {"cell": {"a": 6.378, "b": 3.935, "c": 7.322, "beta": 110.66}, "sites": [["Y", "2e", 0.1879, 0.25, 0.4343], ["Sc", "2e", 0.1562, 0.25, 0.9269], ["O", "2e", 0.9691, 0.25, 0.1038], ["O", "2e", 0.9861, 0.25, 0.6333], ["Se", "2e", 0.5328, 0.25, 0.2551]], "relaxed_in": "r²SCAN", "starting_structure": "a calculated one from the Alexandria database"}, "values": {"host_band_gap_eV": 3.83, "stable_charges": [2, 1, 0], "further_charges_may_be_stable": true, "transition_levels": [{"charges": "+2/+1", "above_valence_band_eV": 2.29, "below_conduction_band_eV": 1.54}, {"charges": "+1/0", "above_valence_band_eV": 2.64, "below_conduction_band_eV": 1.19}]}, "ground_state": {"method": "r²SCAN", "program": "our DFT code", "energy_above_hull_meV_per_atom": 5, "magnetic_order": "none"}, "notes_on_the_results": {"notes": ["Charges from +2 to 0 were calculated, in a supercell of 60 atoms whose images lie 10.1 Å apart. There, at one mean-value k-point, away from Γ, VASP relaxed seven defect structures with PBEsol, and then, with r²SCAN, the best at each charge that the defect held. A relaxation stops, often at its first step in the second functional, once it is predicted to gain under 4 meV more in the first or 8 meV in the second, and that gain is counted. One that runs out of steps may have up to 50 meV left. The size correction (after Kumagai and Oba) uses a static permittivity of 11 to 21 by axis. Of two sites it is on the one that is lowest at a charge of +2, by 0.95 eV in PBEsol. Its other charges were started only there, and on another site its levels may differ.", "VASP then ran DD-RSH-CAM on three of the defect's structures and on the perfect cell, with the atoms held. Those are the states that were stable in r²SCAN or might become so, and the hybrid hasn't tested any other charge. The valence-band top is the perfect cell's highest level, moved by r²SCAN's step from its k-point to the true top, and the gap of 3.8 eV is DD-RSH-CAM's by our DFT code. DD-RSH-CAM's share of exact exchange falls from 100% at short range to 19% at long range, which is the inverse of the crystal's electronic permittivity, and is half way between at 0.4 Å.", "As the Fermi level rises through the gap, the defect's charge goes from +2 to +1, then 0. (+2/+1) lies 2.29 eV above the valence-band top and 1.54 eV below the conduction-band bottom. (+1/0) lies 2.64 eV above the valence-band top and 1.19 eV below the conduction-band bottom. No negative state was found to be stable in the gap.", "Counting from the valence-band top, the study from r²SCAN's energies, in HSE06's gap of 3.2 eV, has (+2/+1) at 1.87 eV; (+1/0) at 2.22 eV. That puts (+2/+1) 1.38 eV and (+1/0) 1.02 eV below HSE06's conduction-band bottom.", "At a charge of +2, its 3 nearest Sc (at first 2.05 to 2.11 Å away) move about 0.3 Å outwards, and its nearest Y (at first 2.33 Å away) moves about 0.25 Å outwards. At a charge of +1, with one unpaired electron and 79% of the atoms' spin on three Sc and one Y, its 3 nearest Sc (at first 2.05 to 2.11 Å away) move about 0.15 Å outwards, and its nearest Y (at first 2.33 Å away) moves about 0.15 Å outwards. At a charge of 0, its 3 nearest Sc (at first 2.05 to 2.11 Å away) move by under 0.05 Å on average, and its nearest Y (at first 2.33 Å away) moves about 0.05 Å outwards.", "No run was made at a negative charge, since the search stops where PBEsol shows no level of the defect's own for more electrons, so such a state isn't ruled out."]}, "run_times": {"this_property": ["Our DFT code, r²SCAN DFPT permittivity and Born charges with their ground state (10 atoms, 54 k-points, further k-points of its own for the field's response): 19 s on 16 vCPUs (AMD EPYC).", "Our DFT code, RPA@r²SCAN dielectric matrix at one q-point with its ground state (10 atoms, 4 k-points, 717 empty bands, 150 eV screening cutoff): 13 s on 16 vCPUs (AMD EPYC).", "Our DFT code, DD-RSH-CAM single point (10 atoms, 54 k-points): 57 s on 16 vCPUs (AMD EPYC).", "Our DFT code, DD-RSH-CAM's screened stand-in single point with band energies (10 atoms, 54 k-points, bands at 3 k-points): 69 s on 16 vCPUs (AMD EPYC).", "Our DFT code, r²SCAN single point (10 atoms, 54 k-points): 9 s on 4 vCPUs (AMD EPYC).", "Our DFT code, HSE06 single point with band energies (10 atoms, 54 k-points, bands at 3 k-points): 46 s on 16 vCPUs (AMD EPYC).", "Our DFT code, r²SCAN single point with band energies (10 atoms, 120 k-points, bands at 4 k-points): 12 s on 4 vCPUs (AMD EPYC).", "Our DFT code, r²SCAN DFPT Γ-point phonons, permittivity and Born charges with their ground state (10 atoms, 54 k-points, further k-points of its own for the field's response): 26 s on 16 vCPUs (AMD EPYC).", "pydefect, finite-size charge corrections, 9 runs: 2 to 4 s each on 4 vCPUs (AMD EPYC), summing to 26 s.", "Its runs, timed or not, include those on the perfect crystal, and the semilocal search for the defect's structures."]}}